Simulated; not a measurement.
{"film": "amorphous InGaZnO₄ of low density (5.24 g/cm³)", "defect": "one or two trapped holes", "method": "Plane-wave PAW DFT in our DFT code, at the one k-point (¼, ¼, ¼) and at the film's own fixed lattice. r²SCAN found the structures, with the middle of a smooth cutoff at 330 eV in the searches and then at 540 eV. HSE06, DD-PBE0 and HISS are single points at those structures, at 510 eV. DD-PBE0 has 1/ε∞ = 0.307 of exact exchange, by the film's calculated ε∞, and HISS is a double range-separated hybrid. An even number of electrons was relaxed without spin, and then tested for a lower magnetic state in r²SCAN, but not in the hybrids. \"HSE06, relaxed\" is no single point, but has each structure converged again in HSE06. At each charge DFT relaxed starting structures about the site. Where a first round of those gave a form of the wanted sort, with an even number of electrons, a learned potential proposed more. The lowest form of that sort was taken, which needn't be the lowest in the cell. Where hops were searched, it then settled, step by step, into any lower minimum that it reaches with its charge kept, either over less than 0.2 eV or, if that minimum is no hop away, by a way no higher than its lowest hop. The film wasn't annealed about it. No atom comes or goes, and charge 0 is the perfect film. At +2 two O are bonded, as a peroxide. The first starts lay within about 3.5 Å of the chosen O, and were followed wherever they relaxed to. At +1 one hole is trapped, within 4.2 Å of the chosen O, and may lie on other atoms. A single hole counts as trapped if two atoms have at least 0.45 of its spin in r²SCAN, by Hirshfeld's moments. r²SCAN tends to spread a hole, and to distort the film too little about it. It may find none where a hybrid would, and the hybrids' single points may bind one too weakly. That, or a missed form, would make the correlation energy U too low. So a hole was also relaxed in HSE06 directly, with the metals pushed back from one O near the defect, and the spin set there. It began from r²SCAN's lowest minimum, or from the form with no hole, and r²SCAN's starts may include its result. In \"HSE06, relaxed\", levels and comparisons between sites take the lower of the two forms, unless that hole went over 4.2 Å away. Where it's over 0.1 eV the lower, those comparisons leave out the other methods' values that involve this charge, as a film's means always do. They leave out those values in every method where HSE06's hole didn't stay at the defect, and r²SCAN's lies over 0.2 eV above one that spread or went elsewhere. A formation energy has the Fermi level at the same method's conduction edge and has Kumagai and Oba's correction for a charge's images. A level (q/q′) is the Fermi level at which those charges' lowest forms tie. Unless they say otherwise, levels are counted from the same method's conduction edge in the perfect cell, with its atoms at rest, so a positive one is in the band. The valence edge is that cell's highest filled level, and a level under it means that the holes would rather be in the band. Two charges' forms may lie at different places, and what is calculated from both then includes the energy of that move. A site that has no such form, as one that traps nothing, has no value. Two sites that lead to one form count once. Each quantity is over the sites that have it in all the methods shown, if there are at least four, and a method that lacks over a fifth of its sites isn't shown. Any groups are by the metals about the defect's anion, or for a level or a filling about the O that was taken out.", "film's_making": "The film is modelled by 8 cubic, periodic and stoichiometric cells of 168 atoms, with no surface and no hydrogen of their own. A learned potential cooled each from a melt, at 10 K/ps from 1,900 to 700 K, in a swollen box that it then released, which left it less dense, with wider voids. r²SCAN relaxed the cells to zero pressure, though a cube keeps a shear stress of about 1 GPa, and aged them: it put a vacancy (neutral, and +2) or a proton at each O, or a hydride beside each metal atom, relaxed, undid that and relaxed again, and kept any form that was over 0.04 eV lower with no O–O or metal–metal bond. A wider search can still find lower ones. A sputtered or ALD film isn't made so, and its structure may differ.", "known_errors": {"levels": "At 30 sites of ten such defects in three compositions, r²SCAN's search was repeated with up to twice the starts and other random shakes. Of their 55 forms, 51 kept their energy within 0.05 eV. The other four differed by 0.3 to 0.5 eV (20 to 35% of r²SCAN's mean gap), two each way, so a search can miss a lower form. In cells four times as large, relaxed again in r²SCAN at the lower cutoff and with no new search, 55 formation energies moved by 0.13 eV, and 39 levels by 0.12 (root mean squares; both about 9% of that gap). Those of charged added O, of two holes and of two trapped electrons moved by up to 0.5. One lone hole spread further there. At the same structures, 16 r²SCAN levels differed in VASP by 0.04 eV, and 47 formation energies by 0.08 (root mean squares; 3 and 6% of that gap). From each method's conduction edge, 27 two-electron levels of added O, and of N, F or Cl in an O's place, lay on average 0.60 eV higher in r²SCAN than in the RPA with G₀W₀'s edge, and 0.42 higher in HSE06 (20 and 14% of G₀W₀'s gap). DD-PBE0's and HISS's differed from the RPA's by 2 and 4% of it (root mean squares)."}, "lab_check": {"levels": "No energy or level of this defect in an amorphous film was compared with a measurement, so those and their trends with composition are unchecked. We found no sound measured energy of a peroxide of In, Ga or Zn. In crystals, the enthalpies of making Li₂O₂, SrO₂ and BaO₂ from their metals' oxides and O₂ were compared with measured ones, at 298 K and with r²SCAN's harmonic modes. HSE06's were too high by 0.29 eV for each added O (a root mean square; 49% of their size), which misses our bar of 0.2 eV, DD-PBE0's by 49%, HISS's by 41% and r²SCAN's by 27%. HSE06's changes between metals were off by 17% of the measured changes, within our bar of 50%. In crystalline β-Ga₂O₃ a spin resonance is put down to a hole that traps itself on one O, though that is disputed. r²SCAN's search found none there, which is a miss. HSE06's direct relaxation was added after that, and so doesn't count, but traps one, with its level 0.14 eV (3% of the gap) over the valence edge. HSE06's gap of amorphous InGaZnO₄ is 21% under measured ones, and DD-PBE0's and HISS's are 8 to 9% over."}, "density_g/cm³": 5.24, "sites": "8 in 8 cells, each an O that was chosen for having the largest share of its cell's highest filled level in r²SCAN", "of_which_are_in_a_lower_form_of_their_cell,_to_which_the_defect_led,_and_needn't_be_typical": 1, "mean_gap_eV": {"r²SCAN": 1.38, "HSE06": 2.51, "DD-PBE0": 3.76, "HISS": 3.39, "HSE06, relaxed": 2.57}, "sites_with_a_form_from_r²SCAN's_search,_by_charge": {"+2": 8, "+1": 4}, "the level (+2/0) from the conduction edge, in eV": {"sites": 8, "mean": {"r²SCAN": -1.65, "HSE06": -1.86, "DD-PBE0": -2.41, "HISS": -2.33, "HSE06, relaxed": -1.89}, "standard_deviation": {"r²SCAN": 0.2, "HSE06": 0.21, "DD-PBE0": 0.21, "HISS": 0.22, "HSE06, relaxed": 0.2}, "least": {"r²SCAN": -1.93, "HSE06": -2.12, "DD-PBE0": -2.68, "HISS": -2.59, "HSE06, relaxed": -2.15}, "most": {"r²SCAN": -1.37, "HSE06": -1.58, "DD-PBE0": -2.11, "HISS": -1.99, "HSE06, relaxed": -1.62}}, "the level (+2/+1) from the conduction edge, in eV": {"sites": 8, "mean": {"HSE06, relaxed": -1.52}, "least": {"HSE06, relaxed": -2.02}}, "the level (+1/0) from the conduction edge, in eV": {"sites": 8, "mean": {"HSE06, relaxed": -2.26}, "standard_deviation": {"HSE06, relaxed": 0.21}, "least": {"HSE06, relaxed": -2.52}, "most": {"HSE06, relaxed": -1.79}}, "the level (+2/0) over the valence edge, in eV": {"sites": 8, "mean": {"r²SCAN": -0.27, "HSE06": 0.65, "DD-PBE0": 1.35, "HISS": 1.06, "HSE06, relaxed": 0.68}, "standard_deviation": {"HSE06, relaxed": 0.16}, "least": {"DD-PBE0": 1.13, "HISS": 0.85, "HSE06, relaxed": 0.48}, "most": {"r²SCAN": 0.04, "HSE06": 0.94, "DD-PBE0": 1.65, "HISS": 1.4, "HSE06, relaxed": 0.98}}, "the level (+2/+1) over the valence edge, in eV": {"sites": 8, "mean": {"HSE06, relaxed": 1.05}, "standard_deviation": {"HSE06, relaxed": 0.34}, "least": {"HSE06, relaxed": 0.61}, "most": {"HSE06, relaxed": 1.55}}, "the level (+1/0) over the valence edge, in eV": {"sites": 8, "mean": {"HSE06, relaxed": 0.31}, "least": {"HSE06, relaxed": 0.02}, "most": {"HSE06, relaxed": 0.59}}, "the correlation energy U, which is the second electron's level less the first's, in eV": {"sites": 8, "mean": {"HSE06, relaxed": -0.74}, "most": {"HSE06, relaxed": -0.26}}, "the formation energy at charge +2, in eV": {"sites": 8, "mean": {"r²SCAN": 3.3, "HSE06": 3.72, "DD-PBE0": 4.82, "HISS": 4.65, "HSE06, relaxed": 3.78}, "standard_deviation": {"r²SCAN": 0.4, "HSE06": 0.42, "DD-PBE0": 0.42, "HISS": 0.45, "HSE06, relaxed": 0.4}, "least": {"HSE06": 3.16, "DD-PBE0": 4.23, "HISS": 3.98, "HSE06, relaxed": 3.25}, "most": {"r²SCAN": 3.86, "HSE06": 4.24, "DD-PBE0": 5.35, "HISS": 5.18, "HSE06, relaxed": 4.31}}, "the formation energy at charge +1, in eV": {"sites": 8, "mean": {"HSE06, relaxed": 2.26}, "standard_deviation": {"HSE06, relaxed": 0.21}, "least": {"HSE06, relaxed": 1.79}, "most": {"HSE06, relaxed": 2.52}}}